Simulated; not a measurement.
{"formula": "CoP2", "space_group": "P2_1/c", "property": "doping limits", "method": {"name": "r²SCAN supercells of the charged native defects, at one k-point, corrected for their size, and set against HSE06's band edges", "program": "VASP 6.6.1, with our DFT code for the band edges and the permittivity, and pydefect 0.10.1 for the correction", "known_error": "Where two crystals' limits differed by 0.75 eV or more, the one with the lower value had reached the higher measured carrier density in 26 of 26 p-type pairs, mostly against three oxides, and 36 of 47 n-type ones, and in wide gaps the limits can be too hopeful by 0.7 eV or more."}, "notes": ["A limit is the Fermi level at which the first of these native defects costs nothing, and says nothing of whether a dopant dissolves or is shallow."], "caution": "The crystal's structure or ground state is in some doubt; see the notes after the results.", "values": {"host_band_gap_eV": 0.77, "p_type_limit_above_valence_band_eV": -0.58, "n_type_limit_below_conduction_band_eV": -0.81, "growth_for_these_limits": "the best for each doping"}, "structure": {"cell": {"a": 5.519, "b": 5.523, "c": 5.586, "beta": 114.34}, "sites": [["Co", "4e", 0.2279, 0.0019, 0.2123], ["P", "4e", 0.1607, 0.1279, 0.8187], ["P", "4e", 0.3424, 0.6262, 0.1327]], "relaxed_in": "r²SCAN", "starting_structure": "a measured one from the Crystallography Open Database"}, "ground_state": {"method": "r²SCAN", "program": "our DFT code", "energy_above_hull_meV_per_atom": 0, "magnetic_order": "none"}, "notes_on_the_results": {"notes": ["The limits are from vacancies of Co and P; the vacancy of a whole P₂ group; interstitial Co and P; the antisites Co on P and P on Co. Net charges are in brackets, with any spin. The elements' usual charges are no guide here, so each is taken with its electrons paired at growing charges of both signs, up to one that is too great for it, and beyond 4 only as far as its ions' full charges lead. Unpaired electrons are tried where one of those states has a level for them. A listed state needn't be the defect's stable one anywhere in the gap, and at a high charge may include carriers that the host traps beside it. High spins are tried on an added Co atom, but seldom on those around a defect. A defect that rebuilds its bonds in a way that wasn't calculated may cost less, which would make a limit too hopeful. No group was calculated as an interstitial. The supercell has 72 atoms, and its images lie 10.2 Å apart. There, at one mean-value k-point, away from Γ, VASP relaxed 142 defect structures with PBEsol, and then, with r²SCAN, each defect's best at each charge that it held. A relaxation stops, often at its first step in the second functional, once it is predicted to gain under 4 meV more in the first or 8 meV in the second, and that gain is counted. One that runs out of steps may have up to 50 meV left. The size correction (after Kumagai and Oba) uses a static permittivity of 27 to 34 by axis.", "Aligned by the mean electrostatic potential, HSE06's valence-band top lies 0.35 eV below r²SCAN's, and its conduction-band bottom 0.12 eV below r²SCAN's, whose gap is 0.54 eV with the supercell's settings. HSE06 may make the gap of a non-magnetic compound of Co far too wide, as it does that of pyrite, FeS₂, by over 1 eV, and the limits then too deep. The chemical potentials are bounded by the crystal's competing phases, calculated in our DFT code with r²SCAN at 0 K. Any lower form of its own formula is ignored.", "p-type limit: −0.58 eV, counted from the valence-band top into the gap, and so inside the band. Only with the Fermi level there would interstitial Co (3+) cost nothing. This is in the growth that favours p-type doping most, with chemical potentials, counted from the elements at 0 K, of −0.58 eV for Co and −0.49 eV for P, in equilibrium with solid CoP₃ from the Materials Project.", "In that growth, with the Fermi level at the valence-band top, the formation energies, in the order in which the donors would pin it, are 1.74 eV for interstitial Co (3+), 1.23 eV for interstitial Co (2+, spin 1/2), 2.60 eV for P on Co (4+), 2.20 eV for P on Co (3+, spin 1/2), 3.19 eV for interstitial P (4+, spin 1/2), 1.89 eV for P on Co (2+), 3.35 eV for interstitial P (3+), 2.34 eV for Co on P (2+, spin 2), 2.36 eV for the P vacancy (2+, spin 1/2), 3.74 eV for Co on P (3+, spin 1/2), 1.59 eV for interstitial Co (+, spin 1), 3.75 eV for interstitial P (2+, spin 1/2), 1.90 eV for P on Co (+, spin 1/2), 2.17 eV for the P vacancy (+), 2.58 eV for Co on P (+, spin 3/2), 3.59 eV for the P₂ vacancy (+, spin 1/2), 3.63 eV for the Co vacancy (+) and 4.01 eV for interstitial P (+, spin 1). Where a defect costs more at a greater charge, by these energies it never takes that charge with the Fermi level in the gap. Interstitial Co (3+) has 5 P at 2.08 to 2.38 Å and 2 Co at 2.36 to 2.49 Å.", "n-type limit: −0.81 eV, counted from the conduction-band bottom into the gap, and so inside the band. Only with the Fermi level there would the P₂ vacancy (5−, spin 1/2) cost nothing. This is in the same growth.", "In that growth, with the Fermi level at the conduction-band bottom, the formation energies, in the order in which the acceptors would pin it, are 4.03 eV for the P₂ vacancy (5−, spin 1/2), 3.59 eV for the P₂ vacancy (4−), 2.72 eV for the P vacancy (3−), 2.82 eV for interstitial Co (3−), 2.59 eV for the P vacancy (2−, spin 1/2), 4.03 eV for the Co vacancy (3−), 3.05 eV for Co on P (2−), 3.21 eV for the P₂ vacancy (2−), 4.15 eV for the Co vacancy (2−, spin 1/2), 2.24 eV for interstitial Co (−), 2.48 eV for the P vacancy (−), 2.73 eV for Co on P (−, spin 1/2), 3.38 eV for the P₂ vacancy (−, spin 1/2), 4.10 eV for the Co vacancy (−, spin 1) and 4.48 eV for interstitial P (−). Where a defect costs more at a greater charge, by these energies it never takes that charge with the Fermi level in the gap. Around the P₂ vacancy (5−, spin 1/2), its 6 nearest Co (at first 2.75 to 2.81 Å away) move about 0.1 Å outwards, and its 7 nearest P (at first 2.90 to 3.28 Å away) move about 0.05 Å inwards, counted from where the group's middle was.", "The Co vacancy (3+), the Co vacancy (2+), the P vacancy (3+), the P₂ vacancy (2+) and Co on P (4+) are left out, since each doesn't hold that charge here, and takes electrons from the valence band or from distant atoms. The P₂ vacancy (3−), interstitial Co (2−), interstitial P (3−), interstitial P (2−), Co on P (4−), Co on P (3−), P on Co (2−) and P on Co (−) are left out, since each doesn't hold that charge here, and gives electrons to the conduction band or to distant atoms. Whether a defect holds a charge was tested only in PBEsol or r²SCAN, so a state that is left out might be held with the Fermi level between r²SCAN's band edge and HSE06's. The p-type limit lies beyond r²SCAN's own band edge, so such a state could pin the Fermi level sooner. A hole or an electron in a wide orbital that is made of a band's own states is taken to move with that band's edge from r²SCAN to HSE06. The formation energies above include that change, which is 0.35 eV for the P vacancy (2+, spin 1/2), 0.35 eV for the P₂ vacancy (+, spin 1/2), 0.70 eV for interstitial Co (3+), −0.24 eV for interstitial P (+, spin 1), 0.70 eV for Co on P (3+, spin 1/2), 0.70 eV for P on Co (4+), 0.35 eV for P on Co (3+, spin 1/2), −0.12 eV for the Co vacancy (−, spin 1), −0.24 eV for the Co vacancy (3−), −0.49 eV for the P vacancy (3−), −0.12 eV for the P vacancy (2−, spin 1/2), −0.24 eV for the P₂ vacancy (2−), −0.49 eV for the P₂ vacancy (4−), −0.49 eV for the P₂ vacancy (5−, spin 1/2), −0.24 eV for interstitial Co (−), −0.49 eV for interstitial Co (3−) and −0.49 eV for interstitial P (−). Far inside a band, a charge state that wasn't calculated can form first. So may one that the defect doesn't hold at the band's edge. Such a limit can therefore be too hopeful, by up to about 1 eV.", "The remaining notes are on the crystal's structure and ground state.", "Learned potentials relaxed some other structures of this formula and put them higher, and DFT didn't calculate them, so one may still be lower.", "At its size, the gap in r²SCAN is typically 20 to 40% too narrow, by our tests, and can be under half the real one."]}, "run_times": {"this_property": ["Our DFT code, r²SCAN single point (12 atoms, 60 k-points): 7 s on 4 vCPUs (AMD EPYC).", "Our DFT code, HSE06 single point with band energies (12 atoms, 90 k-points, bands at 9 k-points): 2.9 min on 16 vCPUs (AMD EPYC).", "Our DFT code, r²SCAN single point with band energies (12 atoms, 144 k-points, bands at 4 k-points): 14 s on 4 vCPUs (AMD EPYC).", "Our DFT code, r²SCAN DFPT Γ-point phonons, permittivity and Born charges with their ground state (12 atoms, 252 k-points, further k-points of its own for the field's response): 74 s on 16 vCPUs (AMD EPYC).", "pydefect, finite-size charge corrections, 189 runs: 2 to 3 s each on 4 vCPUs, summing to 6.7 min.", "Its runs, timed or not, include those on the perfect crystal, and any on an element, but not those behind its hull of competing phases."]}}